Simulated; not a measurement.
{"formula": "Li2UI6", "space_group": "P-31m", "property": "band gap", "method": {"name": "HSE06, without phonons or spin–orbit coupling", "program": "dft", "known_error": "We have no test on such magnets, and in our tests on four magnetic dioxides of actinides HSE06 missed the measured gap by 0.3 eV on average."}, "notes": ["Whether the gap is direct is judged in the zone of the magnetic cell, which is twice as large as the crystal's primitive cell and folds its bands.", "HSE06 with spin–orbit coupling isn't set up here for magnets.", "Spin–orbit coupling, which is left out, splits a partly filled f shell, and may change this gap markedly.", "The remaining notes are on the crystal's structure and ground state.", "A partly filled 5f shell has several states in r²SCAN, and a calculation can end in one that is up to 0.1 eV per atom above the lowest, with another gap and another ranking of the magnetic orders.", "The ground state's moments on uranium are the spins alone, without the orbital moments that spin–orbit coupling brings. The real moments on uranium, and their order, may be quite different, or they may vanish.", "r²SCAN puts the filled 5f levels of uranium too high and the empty ones too low, so the real gap may be much wider than r²SCAN's, as it was by 1.5 to 2 eV in our tests of three dioxides.", "The ground state's two gaps alone don't show whether spin–orbit coupling has inverted the bands.", "r²SCAN+rVV10 can choose the wrong magnetic order, or give one to a crystal that really has none."], "caution": "Some of these results are doubtful; see the notes after them.", "values": {"band_gap_eV": 2.57, "gap_type": "direct", "least_direct_gap_eV": 2.57, "band_gap_with_spin_orbit_eV": null}, "structure": {"cell": {"a": 7.367, "c": 6.913}, "sites": [["Li", "2c", "1/3", "2/3", 0], ["U", "1a", 0, 0, 0], ["I", "6k", 0.3354, 0, 0.2496]], "relaxed_in": "r²SCAN+rVV10", "starting_structure": "a calculated one from the Alexandria database"}, "ground_state": {"method": "r²SCAN+rVV10", "program": "dft", "energy_above_hull_meV_per_atom": 0, "band_gap_eV": 0.96, "band_gap_with_spin_orbit_eV": 0.71, "magnetic_order": "antiferromagnetic", "kind_of_order_is_decided_in_this_method": false}, "notes_on_the_results": {"notes": ["HSE06's state is the lower of two that were found with the d or f orbitals filled differently, by 3 meV per atom.", "The remaining notes are on the crystal's structure and ground state.", "The magnetic order is undecided, since the states that were compared may fill their orbitals differently.", "In its magnetic order, a distortion strains the crystal by up to 0.3% and shifts atoms by up to 0.01 Å, which is averaged out in the structure that is given."]}, "run_times": {"this_property": ["HSE06 single point with band energies, 2 runs (18 atoms, 12 k-points, bands at 3 k-points, spin-polarised): 6.2 to 6.3 min each on 32 vCPUs (Intel Xeon).", "PBEsol+U single point, 2 runs (18 atoms, 6 k-points, spin-polarised): 37 s to 1.9 min each on 4 vCPUs (Intel Xeon).", "PBEsol+U search for the lowest filling of the orbitals (18 atoms, 6 k-points, spin-polarised, light settings): 7.1 min on 4 vCPUs (Intel Xeon).", "Together these used 7.3 vCPU-hours."]}}